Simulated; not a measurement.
{"step": "CH3N(CH3)CH2CHN(CH3)CH3* → CH3N(CH3)CHCHN(CH3)CH3* + H*", "face": "Co(0001)", "about": "Part of a network of reactions for the thermal atomic layer deposition of Co on itself. The slab was cut from the crystal at rev-vdW-DF2's lattice (a = 2.478, c = 4.003 Å), and is 6.0 Å thick, with its lowest 50% of atoms held. It's a magnet in rev-vdW-DF2, with up to 1.7 μB on an atom, and the learned potentials that proposed its structures take no spin. In rev-vdW-DF2's tests of this slab with Cl, CO and an adatom, a finer k-mesh than the energies' moved an energy of adsorption by up to 0.02 eV (1.2%), a wider cell (where the site was the same) by 0.01 eV (0.7%), and more held layers by 0.02 eV (0.9%), where the percentages are of those energies' mean size. r²SCAN+rVV10 makes the clean slab a stronger magnet than rev-vdW-DF2 does (1.80 μB an atom against 1.67), and can stand apart on it: counted from CH₄ and H₂, it puts a C atom 0.67 eV higher, against at most 0.13 on the pure metals without spin.", "method": "Plane-wave PAW DFT in our DFT code. rev-vdW-DF2 made the structures and vibrations, from starts that learned potentials proposed, and r²SCAN+rVV10, optB88-vdW and RPBE are single points on those structures. optB88-vdW is close kin to rev-vdW-DF2, so their agreement shows little, and RPBE has no dispersion, so it binds large fragments too weakly. A star marks what is adsorbed. Each fragment is alone in its cell on a clean face, where a film that grows is crowded and rough. Energies are electronic, with no zero-point energy unless they say so. The slab is Co64, with its lowest 32 atoms held, in a cell of 0.85 nm² by 22.5 Å, with a dipole correction. Its k-mesh is 2×2 shifted for structures and 3×3 shifted for energies, which are extrapolated from a Gaussian smearing of 0.2 eV. Each energy had a search for lower electronic states. rev-vdW-DF2's also tested for a magnet, and the other methods have spin only where it found one. Wavenumbers are with the slab held still, so by the reduced mass the stretch of a bond to one of its atoms is too low, by up to about half where that atom is much the lighter. Reactants and products are each at their lowest found, and apart, from runs that aren't among those timed here. Atoms count as bonded within 1.22 times the sum of their covalent radii plus 0.1 Å, and hollows of different stacking aren't told apart.", "search": "The learned potential PET-MAD began 18 scans and 40 guesses with the bonds half made, and refined the lowest, which it also tried at 24 other places. Another learned potential climbed from 32 copies of the lowest tops. DFT tried 2 of the lowest paths, and a lower one may exist. Moves between sites and conformers are taken to be faster than the step. One calculator jumped between all these structures, which is the likely cause of any warning on its trajectory's energy.", "known_errors": ["Against 15 barriers of small molecules on Ru, Rh, Ir and NiAl, derived from measurements (three are those of functionals that match molecular beams, one of them RPBE), the mean absolute error was 0.41 eV (46% of the mean size) in rev-vdW-DF2, 0.50 (55%) in r²SCAN+rVV10, 0.35 (39%) in optB88-vdW and 0.16 (18%) in RPBE. On average rev-vdW-DF2 put the 7 from the gas 0.56 eV (77%) too low, the 5 splittings on the surface 0.29 eV (31%) too low and the 3 recombinations 0.28 eV (22%) too high. In rev-vdW-DF2, 29 differences between them of over 0.2 eV (0.87 on average) were 58% off, and 86% had the right sign. So rev-vdW-DF2 missed our pass mark (0.2 eV and 25%, with differences under 50% off and 85% right in sign). RPBE met it. Trends between faces are barely tested. No measured case had a halogen, a precursor or a large ligand, or was on Mo or a silicide.", "A random 162 steps were searched again on PET-MAD alone, about three times as hard and from another seed. In rev-vdW-DF2 its top was over 0.1 eV lower (about 14% of a typical barrier) in 24, and that much higher in 11. Only 10 of the lower ones were converged saddles that lead to the products, and those were at most 0.5 eV lower.", "As a test of the program alone, VASP made r²SCAN+rVV10 single points on the same structures for 1099 steps of smaller fragments without spin. Its barriers differed from our DFT code's by a mean 0.004 eV (0.6% of their mean size), and by at most 0.03."], "outcome": "The top is a saddle that was converged on DFT's forces, with a negative curvature along its mode. DFT relaxations from its two sides gave the structures before and after it. Those could stop at 0.05 eV/Å, so either may be a shelf and no true minimum.", "top_above_the_reactants_eV": {"rev-vdW-DF2": 0.43, "r²SCAN+rVV10": 0.51, "optB88-vdW": 0.57, "RPBE": 0.62, "range": "0.19 eV, 36% of their mean size (0.14 eV without RPBE)"}, "reaction_energy_eV": {"rev-vdW-DF2": -0.29, "r²SCAN+rVV10": -0.23, "optB88-vdW": -0.18, "RPBE": -0.09, "range": "0.20 eV, 101% of their mean size (0.11 eV without RPBE)", "signs": "agree"}, "rates": {"about": "By transition-state theory, at kT/h over the highest in free energy of the top and the two sides, with no tunnelling, diffusion or count of equivalent paths. Where two fragments meet, a constant is per site, and is to be multiplied by both coverages. The adsorbate's atoms vibrate harmonically on a rigid slab, with imaginary modes and those under 50 cm⁻¹ raised to that, which understates the entropy of what is loosely bound.", "°C": [200, 300, 400], "forward": {"rev-vdW-DF2_zero_point_change_to_the_top_eV": -0.16, "rev-vdW-DF2_prefactor_over_the_top_at_300_°C_per_s": "4.9e+12", "log10_rate_constant_per_s": {"rev-vdW-DF2": [9.7, 10.3, 10.7], "r²SCAN+rVV10": [8.9, 9.6, 10.1], "optB88-vdW": [8.3, 9.1, 9.7], "RPBE": [7.7, 8.6, 9.3], "range": [2.0, 1.7, 1.4], "range_without_RPBE": [1.4, 1.2, 1.0]}}, "backward": {"rev-vdW-DF2_zero_point_change_to_the_top_eV": -0.02, "rev-vdW-DF2_prefactor_over_the_top_at_300_°C_per_s": "7.9e+12", "log10_rate_constant_per_s": {"rev-vdW-DF2": [5.3, 6.7, 7.7], "r²SCAN+rVV10": [5.1, 6.5, 7.5], "optB88-vdW": [5.1, 6.5, 7.5], "RPBE": [5.4, 6.7, 7.7], "range": [0.3, 0.2, 0.2], "range_without_RPBE": [0.2, 0.2, 0.2]}}}, "in_rev-vdW-DF2": {"apart": {"CH3N(CH3)CH2CHN(CH3)CH3*": "N to 1 Co (×2); C to 2 Co; H to 1 Co", "CH3N(CH3)CHCHN(CH3)CH3*": "N to 1 Co (×2); C to 1 Co; C to 2 Co; H to 1 Co", "H*": "H to 3 Co"}, "along_the_path": {"before": {"eV_against_the_top_on_the_structures_mesh": -0.44, "parting_C12–H14_Å": 1.1, "bonded": "N to 1 Co (×2); C to 2 Co; H to 1 Co"}, "top": {"eV_against_the_top_on_the_structures_mesh": 0.0, "parting_C12–H14_Å": 1.45, "bonded": "N to 1 Co (×2); C to 3 Co; H to 1 Co (×2); C to 1 Co"}, "after": {"eV_against_the_top_on_the_structures_mesh": -0.48, "parting_C12–H14_Å": 2.27, "bonded": "N to 1 Co (×2); C to 2 Co; H to 1 Co; C to 1 Co; H to 3 Co"}}, "at_the_top": {"bonds_to_the_slab_Å": {"N5–Co(s)": [2.09], "C10–Co(s)": [2.07, 2.13, 2.35], "H11–Co(s)": [1.83], "C12–Co(s)": [2.09], "H14–Co(s)": [1.6], "N15–Co(s)": [2.21]}, "own_bonds_Å": {"C1–N5": 1.47, "N5–C6": 1.47, "N5–C10": 1.47, "C10–C12": 1.47, "C12–N15": 1.48, "N15–C16": 1.48, "N15–C20": 1.48}, "bader_charge_e": -0.34, "bader_charges_e": {"C1": 0.3, "N5": -0.95, "C6": 0.3, "C10": 0.04, "C12": 0.19, "N15": -0.93, "C16": 0.29, "C20": 0.28}, "work_function_eV": {"clean": 5.21, "with_it": 3.12}, "d_band_centre_of_the_bonded_atoms_when_clean_eV": -1.39, "moment_of_the_cell_μB": {"clean": 106.89, "with_it": 105.36}, "largest_move_of_a_slab_atom_Å": 0.19, "wavenumbers_cm-1": "871i 88 95 100 141 173 180 190 213 230 259 285 306 333 348 387 419 450 482 503 531 598 694 794 844 939 966 1002 1010 1061 1069 1075 1094 1103 1118 1139 1143 1153 1214 1229 1251 1307 1374 1379 1402 1405 1408 1411 1419 1420 1429 1433 1438 1445 1675 2528 2854 2859 2864 2876 2918 2931 2941 2944 2994 3001 3006 3007 3025", "structure_Å": "C1 0.00 0.00 2.90; H2 0.76 0.60 2.38; H3 -0.93 0.58 2.95; H4 0.35 -0.22 3.93; N5 -0.27 -1.24 2.16; C6 -1.22 -2.07 2.93; H7 -2.16 -1.51 3.03; H8 -1.43 -3.01 2.38; H9 -0.81 -2.30 3.93; C10 0.91 -1.99 1.70; H11 0.68 -3.10 1.81; C12 2.26 -1.66 2.18; H13 2.30 -1.01 3.08; H14 3.00 -0.72 1.37; N15 3.19 -2.80 2.27; C16 2.69 -3.91 3.11; H17 2.46 -3.55 4.14; H18 1.81 -4.38 2.67; H19 3.48 -4.67 3.16; C20 4.46 -2.34 2.87; H21 4.31 -2.06 3.93; H22 5.21 -3.14 2.80; H23 4.85 -1.46 2.32; Co(s) -0.54 -1.07 0.10; Co(s) 2.01 -1.12 0.18; Co(s) 0.73 -3.26 -0.01; Co(s) 3.30 -3.28 0.12"}}, "run_times": ["a search for a fragment's poses with the learned potential PET-MAD (87 atoms): 512 s on 16 vCPUs (AMD EPYC).", "a search for a step's saddles with the learned potential PET-MAD (87 atoms): 1,581 s on 16 vCPUs (Intel Xeon).", "rev-vdW-DF2 search for a saddle and its ends in our DFT code, with the learned potential PET-MAD choosing the steps (87 atoms): 925 s on 16 vCPUs (AMD EPYC).", "rev-vdW-DF2 relaxation of a slab in our DFT code (64 atoms): 82 s on 16 vCPUs (Intel Xeon).", "rev-vdW-DF2 single point on a slab in our DFT code, with a search for lower electronic states, 3 runs (64 to 87 atoms): 138 to 294 s each on 16 vCPUs (AMD EPYC, Intel Xeon).", "r²SCAN+rVV10 single point on a slab in our DFT code, with a search for lower electronic states, 2 runs (64 to 87 atoms): 241 to 274 s each on 16 vCPUs (AMD EPYC).", "optB88-vdW single point on a slab in our DFT code, with a search for lower electronic states, 2 runs (64 to 87 atoms): 180 to 277 s each on 16 vCPUs (AMD EPYC, Intel Xeon).", "RPBE single point on a slab in our DFT code, with a search for lower electronic states, 2 runs (64 to 87 atoms): 124 to 130 s each on 16 vCPUs (AMD EPYC).", "searches for saddles and their ends with a learned potential, and not DFT (87 atoms): 15 s on one shared H100.", "rev-vdW-DF2 force constants of an adsorbate by finite differences in our DFT code, 4 runs (87 atoms): 649 to 1,028 s each on 16 vCPUs (AMD EPYC, Intel Xeon)."]}